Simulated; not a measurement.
{"material": "amorphous SiO₂/largely crystalline HfO₂ with an oxide layer of 75% Ca and 25% In", "family": "dipole layers between amorphous silica and largely crystalline hafnia", "design": {"dopant": "In", "codopant": "Ca", "share": 75}, "added_cations_1e14_per_cm2": {"Ca": 5.44, "In": 1.81}, "method": "Learned potentials made this structure. NEP89 quenched the two films, and PET-MAD relaxed them, and then, with every mass set to 25 u, melted the middle of the stack at 5000 K, held it at 3200 K for 4.5 ps, cooled it to 1400 K in 9 ps and then to 100 K, and relaxed it. r²SCAN at 500 eV (PAW, Γ point, dipole correction) then relaxed it for up to 12 steps, towards 0.12 eV/Å. Atoms tagged 0 stayed where the potentials put them, and those tagged 2 moved as one body. The undoped stacks' and crystalline oxides' values were calculated beforehand in the DFT code, with the same PAW files. A threshold shift is the vacuum step of a blank, which is the same stack with a layer of HfO₂, less this stack's.", "check_against_measurements": "This method missed its check: for six elements, differences between mean shifts were 0.32 V off, where 0.25 was allowed and predicting no change gives 0.44. That supports a large change's direction, and not its size. The other quantities are unchecked. No measured shift was compared for Ca. No measured shift was compared for In.", "limits": "There is no silicon channel, gate metal or fixed charge, and the layer was put at the interface by hand. The potentials have no explicit long-range electrostatics. PET-MAD's energies favour large dipoles more than r²SCAN's do, so it probably exaggerates differences between layers. The slab's free faces can set its gap. The melt's height is fixed by an assumed volume for each oxide, which the added thickness mostly repeats.", "note": "This is one small glass. Its step scatters from glass to glass by 0.6 to 1.2 V, depending on the layer, so only the mean of many is a prediction. A state's shares are as the DFT code divides it among the atoms, and another division would give other shares.", "zero_of_the_shifts": "The blank only adds HfO₂ to HfO₂, which should shift nothing, yet its vacuum step lies 0.26 ± 0.05 V from that of the stack with no layer, for an unknown cause. So the zero of these shifts is unsure by about that much, and those from the blank were mostly more negative than the measured ones.", "threshold_shift_of_all_cells_V": {"mean": -0.703, "standard_error": 0.071, "cells": 127, "mean_from_the_stack_with_no_layer": -0.442}, "r2SCAN": {"vacuum_step_hafnia_less_silica_eV": -1.438, "slab_gap_eV": 2.945, "highest_filled_state_shares": {"O": 0.93, "Si": 0.05, "Hf": 0.0, "Ca": 0.02, "In": 0.0}, "lowest_empty_state_shares": {"O": 0.48, "Si": 0.02, "Hf": 0.05, "Ca": 0.06, "In": 0.38}, "threshold_shift_V": -0.184, "largest_force_left_eV_per_angstrom": 0.142, "dopants": {"Ca": {"effective_coordination_number": 5.59, "oxygen_bond_angstrom": 2.381, "share_of_its_oxygens_on_Si": 0.52, "share_of_its_oxygens_on_Hf": 0.74}, "In": {"effective_coordination_number": 4.53, "oxygen_bond_angstrom": 2.14, "share_of_its_oxygens_on_Si": 0.5, "share_of_its_oxygens_on_Hf": 0.5}}, "Si_O_Si_bridges": 40, "oxygens_on_one_Si": 16, "O_O_bonds": 0}, "structure_from_the_learned_potentials": {"cell_angstrom": [10.5, 10.5, 29.0], "elements": "O Si O Si O O O Si Si Si Si O O O O O O O Si O O O O O O O O Si Si O O O Si Si Si Si O O O O O Si O Si Si O O Si O O O Si Si Si O O Si O O O O O O O O O O Si Si O O Si O O O O Hf O Hf O Hf O O O O O O O Hf O O O O Hf O Hf Hf Hf Hf Hf O O O O O O O O Hf Hf O O O O O O O O Hf Hf O O Hf O Hf O O Hf O Hf O Hf O O Hf O Hf O Hf Hf O Hf O O Ca O Ca O O O Ca In In Ca O Ca Ca O O O O", "tags": "11100011011101111000110011011101001011001111000111100000000100000100000112211211111112122112122122112222121111211122211212222222211211212212112211111111111111111", "positions_angstrom": [[7.948, 4.662, 13.933], [5.058, 2.422, 11.209], [6.139, 2.513, 9.968], [8.991, 2.382, 6.553], [5.299, 9.043, 7.453], [9.316, 6.219, 5.467], [2.013, 1.626, 13.289], [8.962, 1.969, 11.825], [4.609, 7.704, 8.036], [3.484, 4.956, 11.637], [3.41, 4.894, 16.036], [1.894, 0.184, 10.77], [9.418, 9.768, 7.815], [8.305, 1.596, 13.284], [6.966, 5.735, 10.047], [2.609, 4.888, 12.97], [4.557, 5.136, 9.348], [3.86, 3.095, 8.341], [1.38, 1.75, 6.912], [6.755, 5.609, 5.46], [0.003, 4.346, 13.718], [4.994, 7.688, 9.596], [10.026, 8.776, 5.466], [5.055, 3.831, 6.201], [9.974, 6.789, 15.702], [8.346, 1.351, 10.447], [8.08, 2.36, 7.907], [5.392, 6.217, 10.19], [9.167, 4.757, 12.827], [9.449, 6.285, 12.277], [10.437, 7.407, 7.665], [5.644, 1.708, 12.554], [5.292, 5.45, 6.133], [2.692, 6.386, 6.484], [2.751, 0.99, 9.663], [8.342, 5.941, 9.093], [4.494, 6.265, 11.576], [9.749, 5.677, 9.848], [0.071, 2.704, 6.826], [8.96, 0.892, 5.849], [2.464, 4.472, 10.367], [1.219, 0.558, 12.21], [1.35, 6.733, 11.49], [10.405, 6.78, 10.905], [9.948, 10.167, 6.317], [8.339, 5.241, 7.652], [8.464, 3.611, 5.634], [7.33, 1.664, 9.223], [10.492, 1.542, 11.8], [0.839, 9.8, 13.1], [4.722, 3.879, 11.822], [4.161, 2.634, 6.819], [5.199, 0.071, 7.967], [8.218, 5.172, 6.033], [0.951, 0.298, 6.314], [2.693, 2.35, 6.147], [10.4, 7.28, 6.034], [2.547, 5.174, 7.577], [3.906, 0.121, 8.946], [10.232, 8.279, 10.166], [8.208, 7.57, 8.934], [5.4, 6.366, 7.5], [3.919, 6.022, 5.45], [6.625, 0.3, 8.675], [1.715, 1.569, 8.476], [3.624, 1.93, 10.665], [4.995, 1.237, 6.841], [9.597, 8.398, 8.665], [3.162, 4.442, 8.905], [3.12, 7.67, 7.378], [1.366, 6.71, 5.633], [9.477, 8.092, 16.475], [5.515, 4.46, 17.973], [1.851, 9.728, 23.546], [1.852, 6.23, 23.55], [2.777, 8.21, 17.796], [4.034, 4.463, 19.41], [1.849, 2.728, 23.546], [6.576, 9.819, 18.097], [8.084, 6.253, 19.587], [4.03, 1.067, 19.463], [3.046, 9.752, 15.475], [0.133, 2.7, 19.813], [2.967, 6.192, 19.514], [5.368, 1.079, 17.916], [4.256, 4.48, 21.536], [5.409, 9.786, 19.807], [9.505, 4.486, 21.535], [3.002, 7.979, 23.121], [5.5, 7.917, 17.986], [0.168, 9.688, 19.903], [9.509, 7.978, 21.537], [0.203, 0.893, 17.928], [2.998, 0.979, 23.119], [6.777, 0.981, 21.733], [1.848, 3.43, 14.174], [0.416, 9.728, 22.016], [5.666, 6.23, 22.021], [4.002, 7.914, 19.469], [9.318, 7.931, 19.469], [9.502, 0.985, 21.534], [1.531, 4.48, 21.732], [9.542, 9.732, 23.484], [9.54, 2.733, 23.486], [5.456, 6.214, 19.876], [9.544, 6.23, 23.492], [7.907, 0.902, 17.677], [8.143, 9.634, 19.474], [1.556, 9.789, 18.361], [9.344, 4.47, 19.373], [6.781, 4.482, 21.73], [2.833, 2.778, 19.541], [0.081, 6.261, 19.822], [1.948, 5.39, 15.478], [4.252, 0.98, 21.536], [7.103, 6.23, 23.549], [4.293, 9.731, 23.494], [2.716, 0.925, 17.792], [6.718, 2.74, 17.93], [8.248, 0.981, 23.118], [2.89, 9.762, 19.818], [4.293, 6.228, 23.49], [8.252, 7.979, 23.12], [1.536, 7.98, 21.73], [2.998, 4.478, 23.12], [7.1, 2.732, 23.547], [6.783, 7.979, 21.732], [5.662, 2.731, 22.02], [7.102, 9.729, 23.547], [9.253, 0.959, 19.349], [0.14, 4.328, 17.836], [5.664, 9.729, 22.021], [8.136, 2.733, 19.422], [6.587, 2.404, 15.787], [0.413, 2.73, 22.017], [7.983, 4.574, 17.621], [8.25, 4.481, 23.12], [1.527, 0.979, 21.729], [1.388, 2.67, 17.989], [0.415, 6.231, 22.02], [5.412, 2.715, 19.85], [6.664, 6.151, 18.203], [4.258, 7.986, 21.539], [4.29, 2.73, 23.488], [7.828, 0.392, 15.24], [5.994, 9.711, 16.088], [9.514, 4.594, 15.838], [8.112, 7.818, 17.442], [8.844, 3.616, 11.71], [3.744, 3.526, 15.177], [1.42, 6.256, 17.809], [6.69, 3.012, 13.771], [4.28, 8.297, 16.146], [4.351, 1.134, 15.821], [4.426, 6.175, 16.072], [1.112, 6.745, 13.656], [1.04, 0.16, 15.079], [9.496, 9.477, 15.681], [2.941, 4.319, 17.549], [1.132, 2.558, 15.895], [0.061, 8.272, 17.779]]}, "structure_after_r2SCAN": {"cell_angstrom": [10.5, 10.5, 29.0], "elements": "O Si O Si O O O Si Si Si Si O O O O O O O Si O O O O O O O O Si Si O O O Si Si Si Si O O O O O Si O Si Si O O Si O O O Si Si Si O O Si O O O O O O O O O O Si Si O O Si O O O O Hf O Hf O Hf O O O O O O O Hf O O O O Hf O Hf Hf Hf Hf Hf O O O O O O O O Hf Hf O O O O O O O O Hf Hf O O Hf O Hf O O Hf O Hf O Hf O O Hf O Hf O Hf Hf O Hf O O Ca O Ca O O O Ca In In Ca O Ca Ca O O O O", "tags": "11100011011101111000110011011101001011001111000111100000000100000100000112211211111112122112122122112222121111211122211212222222211211212212112211111111111111111", "positions_angstrom": [[7.786, 4.677, 13.655], [5.06, 2.26, 11.188], [6.185, 2.433, 10.003], [8.991, 2.382, 6.553], [5.299, 9.043, 7.453], [9.316, 6.219, 5.467], [2.126, 1.289, 13.235], [9.05, 2.086, 11.69], [4.609, 7.704, 8.036], [3.555, 4.836, 11.64], [3.152, 4.635, 15.658], [1.806, 0.145, 10.676], [9.418, 9.768, 7.815], [8.331, 1.694, 13.099], [6.981, 5.725, 10.056], [2.583, 4.76, 12.888], [4.577, 5.107, 9.346], [3.86, 3.095, 8.341], [1.38, 1.75, 6.912], [6.755, 5.609, 5.46], [-0.137, 4.333, 13.377], [4.969, 7.657, 9.609], [10.026, 8.776, 5.466], [5.055, 3.831, 6.201], [9.715, 6.573, 15.221], [8.509, 1.319, 10.351], [8.08, 2.36, 7.907], [5.407, 6.189, 10.184], [9.013, 4.821, 12.577], [9.325, 6.367, 12.119], [10.437, 7.407, 7.665], [5.617, 1.455, 12.483], [5.292, 5.45, 6.133], [2.692, 6.386, 6.484], [2.726, 0.968, 9.636], [8.342, 5.941, 9.093], [4.563, 6.147, 11.601], [9.789, 5.699, 9.773], [0.071, 2.704, 6.826], [8.96, 0.892, 5.849], [2.509, 4.405, 10.375], [1.141, 0.533, 12.107], [1.324, 6.71, 11.447], [10.392, 6.817, 10.847], [9.948, 10.167, 6.317], [8.339, 5.241, 7.652], [8.464, 3.611, 5.634], [7.384, 1.63, 9.212], [10.667, 1.884, 11.846], [0.365, 9.874, 12.827], [4.798, 3.732, 11.871], [4.161, 2.634, 6.819], [5.199, 0.071, 7.967], [8.218, 5.172, 6.033], [0.951, 0.298, 6.314], [2.693, 2.35, 6.147], [10.4, 7.28, 6.034], [2.547, 5.174, 7.577], [3.906, 0.121, 8.946], [10.244, 8.319, 10.143], [8.208, 7.57, 8.934], [5.4, 6.366, 7.5], [3.919, 6.022, 5.45], [6.625, 0.3, 8.675], [1.715, 1.569, 8.476], [3.586, 1.895, 10.658], [4.995, 1.237, 6.841], [9.597, 8.398, 8.665], [3.162, 4.442, 8.905], [3.12, 7.67, 7.378], [1.366, 6.71, 5.633], [9.202, 7.864, 15.997], [5.367, 4.223, 17.48], [1.768, 9.455, 23.072], [1.769, 5.958, 23.077], [2.614, 7.759, 17.425], [3.934, 4.202, 18.966], [1.767, 2.455, 23.073], [6.406, 9.553, 17.613], [7.979, 5.998, 19.122], [3.895, 0.828, 18.994], [2.299, 9.434, 15.563], [0.037, 2.378, 19.357], [2.866, 5.898, 19.184], [5.197, 0.801, 17.436], [4.174, 4.208, 21.063], [5.341, 9.51, 19.348], [9.423, 4.213, 21.062], [2.919, 7.706, 22.648], [5.325, 7.636, 17.497], [0.09, 9.409, 19.384], [9.427, 7.705, 21.063], [0.063, 0.619, 17.38], [2.916, 0.706, 22.645], [6.694, 0.708, 21.26], [1.587, 3.195, 13.793], [0.333, 9.456, 21.543], [5.584, 5.957, 21.547], [3.891, 7.621, 19.026], [9.228, 7.706, 19.001], [9.42, 0.712, 21.06], [1.448, 4.208, 21.258], [9.46, 9.46, 23.011], [9.458, 2.46, 23.013], [5.369, 5.955, 19.415], [9.461, 5.957, 23.019], [7.728, 0.617, 17.21], [8.007, 9.356, 18.986], [1.528, 9.521, 17.667], [9.159, 4.211, 18.946], [6.698, 4.209, 21.257], [2.72, 2.534, 19.165], [-0.034, 6.027, 19.385], [1.64, 5.087, 15.228], [4.17, 0.707, 21.063], [7.02, 5.957, 23.076], [4.21, 9.458, 23.021], [2.58, 0.824, 17.328], [6.571, 2.463, 17.494], [8.165, 0.708, 22.645], [2.826, 9.517, 19.188], [4.21, 5.955, 23.016], [8.17, 7.706, 22.647], [1.453, 7.707, 21.257], [2.916, 4.205, 22.647], [7.017, 2.459, 23.074], [6.7, 7.706, 21.259], [5.58, 2.458, 21.547], [7.019, 9.456, 23.073], [9.148, 0.638, 18.845], [-0.01, 4.098, 17.486], [5.581, 9.456, 21.548], [8.047, 2.433, 18.952], [6.384, 2.171, 15.404], [0.331, 2.458, 21.544], [7.842, 4.294, 17.192], [8.168, 4.208, 22.646], [1.445, 0.707, 21.256], [1.233, 2.437, 17.624], [0.333, 5.958, 21.547], [5.325, 2.454, 19.372], [6.551, 5.899, 17.739], [4.175, 7.713, 21.066], [4.207, 2.457, 23.015], [7.324, 0.098, 14.538], [5.52, 9.466, 15.566], [9.454, 4.327, 15.5], [7.884, 7.548, 16.989], [8.757, 3.685, 11.428], [3.459, 3.235, 14.861], [1.272, 5.97, 17.51], [6.568, 3.015, 13.541], [3.947, 8.03, 15.748], [3.948, 0.909, 15.348], [4.129, 5.932, 15.544], [0.964, 6.545, 13.579], [0.399, 0.109, 14.883], [9.005, 9.245, 15.218], [2.765, 4.081, 17.193], [0.755, 2.438, 15.47], [-0.144, 8.07, 17.229]]}, "run_times": ["melt and quench of 2 cells with the learned potential PET-MAD, 64 runs (161 atoms): 2,178 to 7,550 s each on 4 vCPUs (AMD EPYC, Intel Xeon).", "r²SCAN relaxation, 127 runs (161 atoms): 115 to 838 s each on 16 vCPUs (AMD EPYC, Intel Xeon).", "HSE06 single point, 4 runs (161 atoms): 594 to 730 s each on 16 vCPUs (AMD EPYC)."]}